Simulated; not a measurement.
{"property": "adsorption energy", "adsorbate": "Pt(MeCp)Me3", "adsorbate_name": "trimethyl(methylcyclopentadienyl)platinum", "adsorbate_formula": "C9H16Pt", "surface": "bare Cu₂O(111)", "series": ["Adsorption of Pt(MeCp)Me3 on bare oxides, changing the oxide"], "definition": "The energy of the slab with one adsorbate, less those of the relaxed clean slab and the free adsorbate, so that a negative one means binding. It has no zero-point, thermal or spin–orbit term.", "method": "Plane-wave PAW DFT, with a dipole correction and Gaussian smearing of 0.01 eV, extrapolated to none. r²SCAN+rVV10 relaxed the slabs at a cutoff of 570 eV with the Γ point. rev-vdW-DF2, RPBE-D3, HSE06-D3 and ωB97M-V are self-consistent single points on those structures, at 510 eV (570 for ωB97M-V). D3 is the dftd3 library's, with zero damping for RPBE and Becke–Johnson damping for HSE06. The free adsorbate is in a box, at Γ, relaxed from a conformer that the learned potential OrbMol chose. The DFT code's cutoffs are the middle of a smooth edge, and its single points have its search for lower electronic states. The slab's runs have no spin, and that with the adsorbate was tested for a magnetic state.", "slab": "The slab was cut from the bulk crystal, with 4 trilayers, of which the lowest 2 are held. Its back is bare and relaxed. Its cell has 32 O and 64 Cu, and one adsorbate on one side, which is 0.81 per nm².", "search": "The learned potential PET-MAD with D3 and another learned potential proposed poses from 240 starts and 48 further moves. DFT took a few steps in 10 trials, and went on to relax 2. The search was for the whole molecule, and didn't look for its reactions, whose products may lie much lower. Starts were put in contact, so a barrier may lie between the gas and a structure here.", "known_errors": "Against 25 measured energies of small molecules on bare MgO, TiO₂ and ZnO, r²SCAN+rVV10 passed our check. It missed them by 0.12 eV on average (20% of their mean), always binding too strongly, and changes between like cases by 0.08 eV (23%). The other methods' errors in the energies were 9% in rev-vdW-DF2, 17% in RPBE-D3, 24% in HSE06-D3 and 19% in ωB97M-V. None of those adsorbates had Pt, so this case counts as unchecked. In 76 adsorptions of molecules on silicon and, less often, its oxide and nitride, mostly weak ones, the mean differences from our values corrected to CCSD(T) were 8% (0.05 eV) for r²SCAN+rVV10, 10% for rev-vdW-DF2, 12% for ωB97M-V, 15% for RPBE-D3 and 17% for HSE06-D3. In 70 random cases, two searches that were at least as thorough as this one differed by over 0.05 eV in five (by up to 1.2 eV, or about 50%), and in a sixth only one of them found a minimum with the molecule whole. So a lower structure is missed in a few per cent or more. In 25 cases, 1.3 to 2 times the area moved the energy by 0.02 eV on average (1%), and 0.19 at most. In 27 cases on nine crystalline faces, a slab half as thick again moved it by 0.01 eV on average (1%) and 0.08 at most, but on rutile TiO₂(110) the thickness moved it by up to 0.3 eV (12%).", "notes": ["A ligand has slipped or loosened, so that 4 of the molecule's 8 Pt–C bonds are still near a normal length.", "This is the stoichiometric face, whose singly bonded Cu have sunk sideways, 1.6 Å from their sites, and move easily. A face without them may be more stable, and wasn't tried.", "Relaxed again without the adsorbate, the slab ended 0.11 eV below its first form in r²SCAN+rVV10, and the energies count from that lower one. The search was then made again on the lowered slab, and its counts are of that second one."], "doubts": ["Some of these results are doubtful; see the notes after them."], "adsorption_energy_eV": {"r²SCAN+rVV10": -1.68, "rev-vdW-DF2": -1.2, "RPBE-D3": -2.06, "HSE06-D3": -1.9, "ωB97M-V": -1.58}, "agreement": "The 5 functionals agree on the sign. They span 0.86 eV, or 51% of r²SCAN+rVV10's value.", "in_r²SCAN+rVV10": {"geometry": {"about": "A bond here is a distance within 0.4 Å of the sum of two covalent radii, or 0.3 Å with H.", "binding": "Its Pt is bonded to 1 Cu and 1 O of the surface; 3 of its C are each bonded to 1 Cu of the surface; 1 of its H is bonded to 1 Cu of the surface. Within the adsorbate 4 Pt–C bonds opened.", "bonds_to_the_surface": {"adsorbate Pt (which had bonds to 8 C) to surface Cu (which had bonds to 2 O)": {"ang": [2.62], "bond_index_ICOBI": [0.11]}, "adsorbate C (which had bonds to 2 C, 1 H and 1 Pt) to surface Cu (which had bonds to 1 O)": {"ang": [2.08, 2.1], "bond_index_ICOBI": [0.25, 0.3]}, "adsorbate C (which had bonds to 3 H and 1 Pt) to surface Cu (which had bonds to 1 O)": {"ang": [2.17], "bond_index_ICOBI": [0.14]}, "adsorbate H (which had bonds to 1 C) to surface Cu (which had bonds to 1 O)": {"ang": [1.76], "bond_index_ICOBI": [0.09]}, "adsorbate Pt (which had bonds to 8 C) to surface O (which had bonds to 3 Cu)": {"ang": [2.23], "bond_index_ICOBI": [0.21]}}, "height_of_its_lowest_C_over_the_outermost_O_ang": 1.28, "its_most_changed_bonds_free_and_adsorbed_ang": {"Pt–C": [[2.328, 4.223], [2.332, 4.171], [2.325, 3.169], [2.349, 3.123]], "C–C": [[1.421, 1.367], [1.431, 1.482], [1.428, 1.477], [1.434, 1.444]], "C–H": [[1.091, 1.134], [1.091, 1.113], [1.079, 1.095], [1.079, 1.087]]}, "largest_move_in_the_slab_but_for_H_ang": {"Cu": 0.96}, "shortest_distance_to_its_periodic_images_ang": 4.17}, "parts_of_the_energy_eV": {"straining_the_slab": 0.69, "straining_the_adsorbate": 2.39, "between_its_periodic_images_without_the_slab": -0.01, "joining_the_two_in_those_shapes": -4.75}, "rVV10's_term_within_the_whole_eV": -0.8, "bader_charges_e": {"net_on_the_adsorbate's_atoms": -0.06, "at_its_closest_bonds_before_and_after": {"surface Cu (which had bonds to 2 O)": [0.64, 0.59], "adsorbate C (which had bonds to 2 C, 1 H and 1 Pt)": [-0.1, -0.15], "adsorbate C (which had bonds to 3 H and 1 Pt)": [-0.07, -0.24], "adsorbate H (which had bonds to 1 C)": [-0.02, -0.04]}}, "dipole_of_the_free_adsorbate_debye": 1.8, "shift_of_the_vacuum_level_on_adsorption_eV": -0.62, "other_relaxed_structures": [{"binding": "3 of its C are each bonded to 1 Cu of the surface; 1 of its H is bonded to 1 Cu of the surface; its Pt is bonded to 1 O of the surface. Within the adsorbate 4 Pt–C bonds opened.", "closest_bonds": ["adsorbate C (which had bonds to 2 C, 1 H and 1 Pt) to surface Cu (which had bonds to 1 O), 2.04 Å", "adsorbate C (which had bonds to 3 H and 1 Pt) to surface Cu (which had bonds to 1 O), 2.16 Å"], "energy_from_the_same_zero_eV": -1.51}], "structure": {"about": "In Å, from the slab's nearest atom, with z along the outward normal.", "cell_ang": [[11.965, 0.0, 0.0], [-5.982, 10.362, 0.0], [0.0, 0.0, 30.0]], "adsorbate": ["Pt -1.63 2.09 2.52", "C -2.47 3.99 3.14", "C -1.55 5.15 3.14", "C -0.16 5.14 3.65", "C -2.17 6.22 2.57", "C -3.51 5.85 2.17", "C -3.70 4.49 2.47", "H -2.73 3.67 4.16", "H 0.47 4.46 3.07", "H -0.10 4.79 4.69", "H 0.29 6.13 3.60", "H -1.74 7.21 2.46", "H -4.29 6.57 1.93", "H -4.66 4.01 2.55", "C -0.68 1.89 4.32", "H 0.37 2.14 4.13", "H -0.76 0.86 4.69", "H -1.11 2.57 5.05", "C -0.77 0.25 2.02", "H 0.29 0.47 1.67", "H -1.41 -0.29 1.30", "H -0.62 -0.44 2.85", "C -3.13 1.12 3.49", "H -4.02 1.29 2.87", "H -2.94 0.05 3.55", "H -3.31 1.52 4.49"], "nearest_atoms_of_the_slab": ["Cu 0.00 0.00 0.00", "Cu -3.52 4.78 0.39", "O -0.68 3.05 0.75", "O -6.44 3.73 0.80", "Cu -4.78 8.08 -0.04", "Cu -1.92 7.72 -0.02", "Cu -2.24 2.42 -0.01", "Cu -2.09 -2.62 0.09", "Cu 0.89 2.51 -0.02", "Cu -3.83 -0.32 0.05", "O -3.61 -1.95 0.80", "O -3.23 8.79 0.59", "Cu -5.18 2.69 0.01", "Cu 2.65 0.12 -0.02", "Cu -6.45 5.40 0.16", "O -0.53 6.54 -0.32", "O -6.37 7.18 -0.31", "Cu -0.69 4.77 0.13", "O -0.63 -0.04 -1.78", "O -3.81 1.50 -0.32", "O 2.60 1.94 -0.33", "Cu 0.98 7.48 0.17", "O -3.59 5.21 -1.47", "Cu -2.15 -0.91 -2.38", "Cu -0.29 9.49 -0.28"]}}, "orbital_levels_from_the_vacuum_eV": {"about": "A thin slab's edges differ from a thick crystal's, and may be those of either face. An empty level within 1.2 eV of the vacuum is left out.", "r²SCAN+rVV10": {"free_adsorbate": {"highest_filled": -5.28}, "clean_slab_on_the_mesh": {"highest_filled": -5.04, "lowest_empty": -4.18}, "with_the_adsorbate_on_the_mesh": {"highest_filled": -4.42, "lowest_empty": -3.49, "shares_of_those_on_the_adsorbate": [0.0, 0.01]}}, "HSE06": {"free_adsorbate": {"highest_filled": -5.83}, "clean_slab_on_the_mesh": {"highest_filled": -5.63, "lowest_empty": -3.61}, "with_the_adsorbate_on_the_mesh": {"highest_filled": -5.07, "lowest_empty": -2.94, "shares_of_those_on_the_adsorbate": [0.01, 0.01]}}}, "notes_on_the_results": {"doubts": ["It counts as whole, but has 4 Pt–C bonds stretched by over 18%, and so has gone part of the way to a reaction."]}, "runs_below": "They are those on the slab with its adsorbate, and any that ran out of memory. The references' had like inputs, and are left out with their warnings. The first steps were stopped after six on purpose, which the DFT code can call a failure.", "run_times": ["relaxations with a learned potential, and not DFT, 2 runs (122 atoms): 33 to 74 s each on one shared H100.", "search for poses with the learned potential PET-MAD-S 1.6.0 and D3, 2 runs (122 atoms): 1,540 to 1,804 s each on 16 vCPUs (AMD EPYC).", "r²SCAN+rVV10 first steps from several poses in the DFT code, 6 runs (122 atoms): 352 to 1,431 s each on 8 vCPUs (AMD EPYC, Intel Xeon).", "r²SCAN+rVV10 relaxation, 4 runs (122 atoms): 347 to 550 s each on 8 vCPUs (Intel Xeon).", "r²SCAN+rVV10 single point (122 atoms): 641 s on 8 vCPUs (AMD EPYC).", "run in the DFT code that needed more memory, 3 runs: 352 to 639 s each on 8 vCPUs (AMD EPYC, Intel Xeon).", "r²SCAN+rVV10 single point, 2 runs (122 atoms): 289 to 861 s each on 16 vCPUs (AMD EPYC, Intel Xeon).", "rev-vdW-DF2 and RPBE single points (122 atoms): 85 s on 8 vCPUs (Intel Xeon).", "HSE06 single point (122 atoms): 1,996 s on 8 vCPUs (Intel Xeon).", "ωB97M-V single point (122 atoms): 4,279 s on 16 vCPUs (Intel Xeon)."]}